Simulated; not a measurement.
{"formula": "RbMnICl2", "space_group": "P2_1/m", "property": "magnetic ordering temperature, exchange couplings and magnons", "method": {"name": "r²SCAN+U+rVV10 (U = 1.7 eV on Mn) fit to collinear orders' energies, with a classical Monte Carlo", "program": "Our DFT code and UppASD 6.0.2", "known_error": "On oxides and fluorides with a U it was mostly too low, and came within a quarter of the measured ordering temperature for 7 of 9 in our first test but only 1 of 11 in a second, where it gave 0.1 to 2 times the measured one, and it was far too high for a ferromagnetic iodide."}, "notes": ["The couplings are from the energies of collinear orders, with the relaxed crystal held. 15 runs were made, in cells of up to 20 atoms. The k-meshes have 16 to 32 points.", "The Curie–Weiss temperature is much rougher than an ordering temperature, and can have the wrong sign where couplings compete.", "A coupling's neighbours are the number of such pairs that an atom of its first site has, on average.", "With the same couplings, quantum spins S would have mean-field and Curie–Weiss temperatures (S + 1)/S times as large as these classical ones.", "With a U the couplings and magnons may still be too strong. Classical spins order too low, which can hide that in the temperature.", "The values leave out spin–orbit coupling.", "The remaining notes are on the crystal's structure and ground state.", "In our tests on five chlorides and bromides, the gap in r²SCAN with a U was up to 1.5 eV too narrow.", "With spin–orbit coupling a gap in r²SCAN+U+rVV10 is usually too narrow, so it needn't be nearer the real one than the gap without.", "r²SCAN+U+rVV10 can choose the wrong magnetic order, or give one to a crystal that really has none."], "caution": "Some of these results are doubtful; see the notes after them.", "values": {"neel_temperature_K": null, "mean_field_temperature_K": 45, "curie_weiss_temperature_K": -47, "model_keeps_the_order": true, "magnon_bandwidth_meV": 4.8, "mean_spins_with_what_they_induce_μB": {"Mn": 5.0}, "chief_couplings": [{"pair": "Mn–Mn", "distance_Å": 3.91, "neighbours": 2, "spins": "half opposed", "J_meV": -0.03}, {"pair": "Mn–Mn", "distance_Å": 5.31, "neighbours": 2, "spins": "opposed", "J_meV": -5.74}, {"pair": "Mn–Mn", "distance_Å": 5.48, "neighbours": 2, "spins": "half opposed", "J_meV": -0.28}, {"pair": "Mn–Mn", "distance_Å": 7.45, "neighbours": 2, "spins": "opposed", "J_meV": -0.07}]}, "structure": {"cell": {"a": 8.569, "b": 5.311, "c": 7.451, "beta": 93.36}, "sites": [["Rb", "2e", 0.1645, 0.25, 0.2742], ["Mn", "2e", 0.4489, 0.25, 0.813], ["I", "2e", 0.131, 0.25, 0.7684], ["Cl", "2e", 0.5321, 0.25, 0.1337], ["Cl", "2e", 0.6443, 0.25, 0.6094]], "relaxed_in": "r²SCAN+U+rVV10 (U = 1.7 eV on Mn)", "starting_structure": "a calculated one from the Alexandria database"}, "ground_state": {"method": "r²SCAN+U+rVV10", "program": "our DFT code", "energy_above_hull_meV_per_atom": 64, "magnetic_order": "antiferromagnetic"}, "repeats": [{"of": "a fit to the energies of spin orders", "report": ["Where the record gives no value, any figure that this repeat has for it isn't a value either.", "Exchange couplings from the energies of collinear orders, by VASP with r²SCAN+U+rVV10, with the relaxed crystal held. 15 runs were made, in cells of up to 20 atoms. The k-meshes have 8 to 18 points.", "They are fitted to E = −Σ J e·e over pairs of unit vectors, so a positive J favours parallel spins. There are 5 couplings, out to 8.6 Å, which take in those of longer bonds. The fit misses the energies by 0.02 meV per spin, over a range of 13. The spins are Mn 5.0 μB, by the orders' net moments.", "The chief couplings in meV, each with the first atom's number of such neighbours and how their spins lie: Mn–Mn −0.16 (2 at 3.91 Å, half opposed), −5.92 (2 at 5.31 Å, opposed), −0.29 (2 at 5.48 Å, half opposed), −0.06 (2 at 7.45 Å, opposed), −0.03 (2 at 8.57 Å, opposed).", "All of one atom's couplings add up to: Mn +12.0 meV. In such a sum each counts as positive where it favours this order. In the model, parallel spins lie 12 meV per spin above this order, with the structure held. A ground state's lead needn't agree, since there parallel spins relax a structure of their own.", "In the model this order is stable against every small turn, so no spiral, canting or other order lies lower.", "In a classical Monte Carlo (UppASD) it orders at 8.1 K, against 47 K in mean field. In one direction its order has next to no stiffness, since its layers are hardly coupled or since couplings cancel, and a lone layer of such spins never quite orders. So the Monte Carlo's figure is only an estimate: the temperature at which the order spreads across the finite sample that was simulated, or across one of its layers. The real temperature would depend on the anisotropy, which is left out. The Curie–Weiss temperature is −50 K for these classical spins, and would be (S + 1)/S times that for quantum spins S with the same magnons.", "Magnons, by UppASD's linear spin-wave theory without anisotropy: their band is 5.0 meV wide, and the lowest branch's long waves travel at up to 3.4 km/s. Another branch, with little or no gap, reaches 4.0 km/s, by the same theory in our own scripts. The second is taken as the magnons' speed."], "run_times": {"this_calculation": ["UppASD, classical Heisenberg Monte Carlo temperature scan with the model's ground state and spin waves (4 spins and 20 couplings per cell, supercells of some thousands of spins): 29 s on 16 vCPUs (AMD EPYC)."]}}], "notes_on_the_results": {"notes": ["They are fitted to E = −Σ J e·e over pairs of unit vectors, so a positive J favours parallel spins. There are 5 couplings, out to 8.6 Å, which take in those of longer bonds. Of the couplings, 1 is too small to tell from none, and taken as none. The fit misses the energies by 0.02 meV per spin, where those energies span 12 meV per spin.", "All of one atom's couplings add up to: Mn +11.6 meV. In such a sum each counts as positive where it favours this order. In the model, parallel spins lie 12 meV per spin above this order, with the structure held.", "In the model this order is stable against every small turn, so no spiral, canting or other order lies lower.", "In a classical Monte Carlo (UppASD) it orders at 4.9 K, against 45 K in mean field. Its couplings of over a twentieth of the strongest join the spins only into chains. The Monte Carlo's figure then rests on what little holds the order together, and on the shape of the sample that was simulated, so it isn't given as a value. Whether and where the real crystal orders would also depend on quantum fluctuations and on the anisotropy, which is left out.", "The magnons are from linear spin-wave theory without anisotropy, and a softer mode lies below the long waves, so no speed is given for them.", "The remaining notes are on the crystal's structure and ground state.", "The crystal's relaxation moved far from the starting structure."]}, "run_times": {"this_property": ["Our DFT code, r²SCAN+U+rVV10 single point, 13 runs (20 atoms, spin-polarised): from 9 s (18 k-points) to 19 s (16 k-points) on 16 vCPUs (Intel Xeon), summing to 2.8 min.", "Our DFT code, r²SCAN+U+rVV10 single point, 2 runs (10 atoms, 32 k-points, spin-polarised): 24 to 32 s each on 4 vCPUs (Intel Xeon).", "UppASD, classical Heisenberg Monte Carlo temperature scan with the model's ground state and spin waves (4 spins and 16 couplings per cell, supercells of some thousands of spins): 29 s on 16 vCPUs (AMD EPYC).", "Together these used 56 vCPU-minutes."]}}